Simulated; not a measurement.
{"formula": "KLiBaZnF6", "space_group": "F-43m", "property": "band gap", "method": {"name": "HSE06, without phonons or spin–orbit coupling, but for the values that name the coupling", "program": "dft"}, "caution": "The crystal's structure or ground state is in some doubt; see the notes after the results.", "structure": {"cell": {"a": 8.047}, "sites": [["K", "4a", 0, 0, 0], ["Li", "4c", 0.25, 0.25, 0.25], ["Ba", "4b", 0.5, 0.5, 0.5], ["Zn", "4d", 0.75, 0.75, 0.75], ["F", "24g", 0.4997, 0.25, 0.25]], "relaxed_in": "r²SCAN", "starting_structure": "a calculated one from the Materials Project"}, "values": {"band_gap_eV": 8.29, "gap_type": "direct", "valence_top_at": "Γ", "conduction_bottom_at": "Γ", "least_direct_gap_eV": 8.29, "band_gap_with_spin_orbit_eV": 8.28}, "ground_state": {"method": "r²SCAN", "program": "dft", "energy_above_hull_meV_per_atom": 0, "band_gap_eV": 6.67, "magnetic_order": "none"}, "notes_on_the_results": {"notes": ["The gap with spin–orbit coupling is HSE06's, less the 0.01 eV that the coupling takes from the gap in r²SCAN on this structure.", "The remaining notes are on the crystal's structure and ground state.", "Learned potentials relaxed some other structures of this formula and put them higher, and DFT didn't calculate them, so one may still be lower."], "on_the_method": {"known_error": "In our tests on 19 halides to which it gave over 6 eV, HSE06 was 2 eV narrower than the measured gap on average."}}, "run_times": {"this_property": ["HSE06 single point (10 atoms, 4×4×4 k-mesh): 9 s on 16 vCPUs (Intel Xeon 6975P-C).", "r²SCAN+SOC single point with band energies (10 atoms, 4×4×4 k-mesh, with a search for the band edges over many further k-points): 10 s on 16 vCPUs (AMD EPYC).", "Together these used 5.1 vCPU-minutes.", "Of these, the runs added for a study of the band edges with spin–orbit coupling (methods run: r²SCAN+SOC) used 2.7 vCPU-minutes.", "A calculation may also rest on runs that weren't added for it."]}}